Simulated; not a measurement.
{"formula": "Cu4AgZn8", "space_group": "I4/mmm", "property": "relaxed structure and formation energy", "method": {"name": "r²SCAN", "program": "dft", "known_error": "On alloys and other crystals with few anions or none in our tests, it missed measured formation enthalpies by 0.05 eV per atom and volumes by 1.5% on average. Its competing phases and elements may have used any of our builds. Put on one zero, their energies agreed within 0.13 meV per atom in nine of ten, but about one magnetic run in fifty ended in another state."}, "notes": ["A learned potential took the relaxation's first steps, and DFT finished it. No distortion of lower symmetry was looked for, except any that an order of spins or orbitals brings, so the crystal may be unstable against one.", "The hull is built from a list of measured and predicted phases of these elements, in the same method. Most of those were relaxed by a learned potential and then loosely by DFT, which in a few left the potential's cell as it was.", "In our tests the cohesive energies of 22 transition metals missed by 0.4 eV per atom on average, and a compound carries its elements' errors in proportion.", "The states at the Fermi level are averaged over about 0.1 eV.", "A label such as Zn1 counts that element's sites, in the structure's order.", "The formation energy is relative to fcc Cu, fcc Ag and hcp Zn.", "Our list of phases has no other structure of this formula, so none was compared."], "structure": {"cell": {"a": 8.495, "c": 4.938}, "sites": [["Cu", "8f", 0.25, 0.25, 0.25], ["Ag", "2a", 0, 0, 0], ["Zn", "8i", 0.3389, 0, 0], ["Zn", "8j", 0.285, 0.5, 0]], "relaxed_in": "r²SCAN", "before_relaxation": {"source": "a calculated one from the Alexandria database", "space_group": "I4/mmm", "cell": {"a": 8.657, "c": 4.995}, "sites": [["Cu", "8f", 0.25, 0.25, 0.25], ["Ag", "2a", 0, 0, 0], ["Zn", "8i", 0.3368, 0, 0], ["Zn", "8j", 0.2843, 0.5, 0]]}}, "values": {"formation_energy_eV_per_atom": -0.073, "energy_above_hull_meV_per_atom": 38, "cohesive_energy_eV_per_atom": 2.4, "band_gap_eV": 0.0, "states_at_fermi_level_per_eV_per_atom": 0.19, "unenhanced_sommerfeld_coefficient_mJ_per_K2_per_mol_of_atoms": 0.45, "density_g_per_cm3": 8.25, "volume_Å3_per_atom": 13.71, "magnetic_order": "none", "dimensions_of_bonding": 3, "is_polar": false, "nearest_neighbours_Å": {"Cu–Cu": 2.47, "Cu–Zn": 2.47, "Ag–Zn": 2.88}, "neighbours": {"Cu": "2 Cu at 2.47 Å, 8 Zn (4 at 2.47 and 4 at 2.57 Å) and 2 Ag at 3.25 Å [icosahedron]", "Ag": "12 Zn (4 at 2.88 and 8 at 3.07 Å) and 8 Cu at 3.25 Å", "Zn1": "4 Cu at 2.57 Å, 9 Zn (5 at 2.68 to 2.78 and 4 at 3.14 Å) and 1 Ag at 2.88 Å", "Zn2": "4 Cu at 2.47 Å, 6 Zn (2 at 2.58, 2 at 2.68 and 2 at 2.78 Å) and 2 Ag at 3.07 Å [distorted icosahedron]"}, "lowest_mixture_of_other_formulas": [{"formula": "Cu5Zn8", "space_group": "I-43m", "share_of_atoms": 0.611, "formation_energy_eV_per_atom": -0.126, "structure_is_from": "the Materials Project"}, {"formula": "Cu17Zn35", "space_group": "P1", "share_of_atoms": 0.222, "formation_energy_eV_per_atom": -0.115, "structure_is_from": "the Materials Project"}, {"formula": "Ag6Zn7", "space_group": "R-3m", "share_of_atoms": 0.167, "formation_energy_eV_per_atom": -0.052, "structure_is_from": "Alexandria"}], "energy_above_that_mixture_meV_per_atom": 38}, "notes_on_the_results": {"notes": ["No lower state came from starting with parallel spins."]}, "run_times": {"relaxation_and_ground_state": ["The learned potential PET-MAD, first guess at the structure, which DFT may not use (13 atoms): 18 s on 4 vCPUs (AMD EPYC).", "r²SCAN single point, 5 runs (13 atoms): from 8 s (180 k-points, light settings) to 18 s (500 k-points) on 4 vCPUs (AMD EPYC), summing to 62 s.", "r²SCAN relaxation, 2 runs (13 atoms): 10 s (500 k-points, 4 steps) and 11 s (256 k-points, 5 steps) on 16 vCPUs.", "r²SCAN single point with band energies (13 atoms, 256 k-points, bands at 140 k-points): 12 s on 16 vCPUs (AMD EPYC).", "Together these used 14 vCPU-minutes."]}}